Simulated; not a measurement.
{"formula": "Ba8PdZn2", "space_group": "C2/m", "property": "a calculation that gave no result", "of": {"calculation": "the spins' linear response", "settings": {"transition": "Néel", "functional": "r2SCAN"}}, "method": {"name": "the spins' linear response, for the crystal as relaxed in r²SCAN", "program": "dft"}, "caution": "The crystal's structure or ground state is in some doubt; see the notes after the results.", "structure": {"cell": {"a": 21.441, "b": 5.797, "c": 7.877, "beta": 101.41}, "sites": [["Ba", "4i", 0.086, 0, 0.4051], ["Ba", "4i", 0.1575, 0, 0.9624], ["Ba", "4i", 0.2843, 0, 0.669], ["Ba", "4i", 0.4597, 0, 0.193], ["Pd", "2a", 0, 0, 0], ["Zn", "4i", 0.3034, 0, 0.2555]], "relaxed_in": "r²SCAN", "starting_structure": "a calculated one from the Alexandria database"}, "ground_state": {"method": "r²SCAN", "program": "dft", "energy_above_hull_meV_per_atom": 76, "magnetic_order": "antiferromagnetic"}, "notes_on_the_results": {"notes": ["The calculation in r²SCAN gave no ordering temperature. The order doesn't hold on the finer mesh, since some of its spins turn over, so there are no values.", "The remaining notes are on the crystal's structure and ground state.", "Only some starts reach its moments, and DFT often gives such a metal moments that the real one lacks, so this one's may not be real."]}, "run_times": {"this_calculation": ["r²SCAN single point (22 atoms, 25 k-points, spin-polarised, light settings): 1.7 min on 16 vCPUs (Intel Xeon).", "r²SCAN single point with exchange couplings (22 atoms, 108 k-points, spin-polarised): 4.0 h on 32 vCPUs (Intel Xeon).", "Together these used 127 vCPU-hours."]}}